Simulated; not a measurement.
{"property": "XPS core-level shifts at a defect", "host": "β-Ga₂O₃", "formula": "Ga2O3", "space_group": "C2/m", "defect": "C on a site of O next to Ti on a site of Ga", "symbol": "C_O–Ti_Ga(+1)", "charge": 1, "series": ["Core-level shifts of C in β-Ga₂O₃", "Core-level shifts of Ti in β-Ga₂O₃", "Core-level shifts of the host's atoms around a guest on a site of O next to Ti on a site of Ga in β-Ga₂O₃"], "method": "Every value is calculated by DFT, and not measured, in the plane-wave PAW program VASP 6.6.1. The cell has 170 sites, on a lattice from r²SCAN in our DFT code, with one mean-value k-point, a cutoff of 410 eV, a finer grid for the density than usual and the PAW files C, Ga_d_GW, O and Ti_sv. The start is the lowest state of this charge in an earlier search of many sites, shapes and spins, in r²SCAN and HSE06. Its relaxation is in the meta-GGA r²SCAN, as a closed shell. That state's bonds, charges and core levels are used to choose at most three atoms, within 5.5 Å of the defect. On that structure, r²SCAN, the screened hybrid HSE06 and the GGA PBEsol give each one's binding energy as the difference of two total energies (ΔSCF), without and with a whole core hole. Its electron leaves the cell, the valence electrons relax, and the atoms and the other core electrons are held. The hole has no spin, and there is no spin–orbit coupling. Such an energy holds a constant of the PAW file, so only its shift is given, from a reference in the same supercell. Our own code aligns each cell with the perfect one by its far atoms' core levels, and takes out the potential of a charged defect's images, as Kumagai and Oba's point charges (Phys. Rev. B 89, 195205) in the crystal's calculated static permittivity. Bader charges are from critic2, with the smooth valence density summed in the whole density's basins, so they can differ from all-electron ones. The warm-ups start from neutral atoms' density, which in a charged cell draws a harmless warning from VASP's mixer (BRMIX).", "definitions": "A positive shift is to a higher binding energy. It's that between two peaks of one sample, with one Fermi level, in the limit of few defects. A defect that moves the Fermi level also moves all the peaks together, which isn't counted. A charged defect's own potential is counted, with no screening by free carriers or by a nearby defect of the other sign. The initial-state part is from the Kohn–Sham core level in the ground state, and the screening part is the rest, which is negative where the electrons screen the hole better than at the reference. The final state is the one that an SCF with a closed shell reached, and there are no satellites, widths or intensities. Few atoms lie beside a dilute defect, so a shift doesn't show that its peak could be seen. A small v is a vacancy.", "lab_check": "This method missed its lab check, whose mark was a mean miss of 25%. On 36 shifts of a host's atom with one or two known bonds changed, r²SCAN's mean miss was 0.63 eV, or 56% of the measured shifts' mean size (59% in HSE06 and 52% in PBEsol). Of the 34 that were measured at 0.3 eV or more, it gave 33 the right sign and 1 almost no shift, but it gave the smaller shift of Si–H in silicon the wrong sign. All are lines of O, C, Si, Ge or As, so no metal's line was checked, and none was measured at a lone defect in a bulk crystal. They are of the same bond at a surface, at an interface or in a film, where its strain, screening and charge differ. Our shift was too large in 13 of the 14 where our defect was charged (mostly O–H), and too small in 15 of the 22 where it was neutral. On 6 shifts between two forms of a guest, mostly in heavily doped or implanted samples, r²SCAN's mean miss was 2.55 eV (89%), with every sign right. Most of that miss is from two shifts in SiO₂ between forms of opposite charge, which it made about 2.5 times too large.", "known_error": "In our tests in r²SCAN, a cell about twice as large moved 35 shifts at 16 charged defects by a mean 0.02 eV (1.5% of their mean size) and at most 0.08, and 12 shifts at 6 neutral ones by a mean 0.04 eV (6%) and at most 0.15, at a deep defect in silicon. A cutoff of 600 eV with harder PAW files for the light elements moved 20 shifts by a mean 0.01 eV (0.7%). Like atoms' core levels in the perfect cells differ by up to 0.04 eV, and mostly by under 0.01, so a shift of under 0.1 eV means little. Searching 61 defects again, with three times the random moves, found a lower state at 7 of their 183 stable charges (4%).", "lines": [{"line": "C 1s", "atom": "C1", "which": "the defect's own C", "neighbours_in_r²SCAN": "1 O at 1.56 Å, 2 Ga at 1.96 to 1.97 Å and 1 Ti at 2.04 Å", "Bader_charge_in_r²SCAN_e": -0.74, "against": "the line of C_i(+4) in the same crystal", "note": "With the hole in the reference the lowest empty level lies only 0.03 eV in r²SCAN above the highest filled one, at this k-point, and the far atoms feel only part of the charge that they do of a hole in the perfect crystal (50% in r²SCAN). So some charge may have fallen towards that hole, or another final state may lie close by, and this shift is less sure.", "shift_eV": {"r²SCAN": -8.03, "HSE06": -8.44}, "no_value": {"PBEsol": "Its reference gave no value. With the core hole, the far atoms feel about half of the usual charge or less, by a rough test of ours. So unless a filled defect level is only polarised, the valence band may have given the defect much of an electron, leaving a hole spread over the cell, whose energy this cell can't give."}, "agreement_between_methods": "The two methods agree on the sign. They span 0.41 eV, or 5% of their mean size.", "parts_in_r²SCAN_eV": {"initial_state": -6.99, "screening": -1.04}, "alignment_and_images_included_in_r²SCAN_eV": -0.88, "reference_sites_in_r²SCAN": [{"neighbours": "3 O at 1.29 to 1.30 Å", "Bader_charge_e": 2.3}]}, {"line": "Ti 2p", "atom": "Ti2", "which": "the defect's own Ti", "neighbours_in_r²SCAN": "5 O at 1.90 to 2.14 Å and 1 C at 2.04 Å", "Bader_charge_in_r²SCAN_e": 2.2, "against": "the line of Ti_Ga(+1) in the same crystal", "note": "With the hole in the reference the lowest empty level lies only 0.13 eV in PBEsol above the highest filled one, at this k-point. So some charge may have fallen towards that hole, or another final state may lie close by, and this shift is less sure.", "shift_eV": {"r²SCAN": -1.25, "PBEsol": -1.1}, "no_value": {"HSE06": "A run crashed, or passed its limit of time or memory."}, "agreement_between_methods": "The two methods agree on the sign. They span 0.15 eV, or 13% of their mean size.", "parts_in_r²SCAN_eV": {"initial_state": -1.09, "screening": -0.16}, "alignment_and_images_included_in_r²SCAN_eV": 0.0, "reference_sites_in_r²SCAN": [{"neighbours": "6 O at 1.88 to 2.10 Å", "Bader_charge_e": 2.35}]}, {"line": "O 1s", "atom": "O4", "which": "the O whose bonds the defect changes most, or one of several such, which is on or near a site of its own, 1.9 Å from the nearest part of the defect", "neighbours_in_r²SCAN": "2 Ga at 1.86 to 2.01 Å and 1 Ti at 1.90 Å", "Bader_charge_in_r²SCAN_e": -1.26, "against": "the line of O on the same kind of site in the perfect crystal", "shift_eV": {"r²SCAN": 0.54, "HSE06": 0.57, "PBEsol": 0.5}, "shift_from_the_mean_line_of_all_its_sites_eV": {"r²SCAN": 0.31, "HSE06": 0.34, "PBEsol": 0.28}, "agreement_between_methods": "The three methods agree on the sign. They span 0.07 eV, or 13% of their mean size.", "parts_in_r²SCAN_eV": {"initial_state": 0.8, "screening": -0.26}, "alignment_and_images_included_in_r²SCAN_eV": 0.32, "reference_sites_in_r²SCAN": [{"share": 0.33, "neighbours": "4 Ga at 1.87 to 2.08 Å", "Bader_charge_e": -1.31, "shift_from_the_mean_eV": 0.1}, {"share": 0.33, "neighbours": "3 Ga at 1.84 to 1.94 Å", "Bader_charge_e": -1.3, "shift_from_the_mean_eV": 0.12}, {"is_this_atom's": true, "share": 0.33, "neighbours": "3 Ga at 1.84 to 1.94 Å", "Bader_charge_e": -1.3, "shift_from_the_mean_eV": -0.22}]}], "structure_in_r²SCAN": {"shape": "One C lies 0.66 Å from a 3-fold site of O, with 1 O at 1.56 Å, 2 Ga at 1.96 to 1.97 Å and 1 Ti at 2.04 Å. One Ti lies on a 6-fold site of Ga, with 5 O at 1.90 to 2.14 Å and 1 C at 2.04 Å. Those two atoms are 2.04 Å apart. The site of O that holds C is of kind 2 of 3, which has 3 Ga at 1.84 to 1.94 Å in the perfect crystal. The site of Ga that holds Ti is of kind 2 of 2, which has 6 O at 1.94 to 2.07 Å in the perfect crystal.", "largest_force_eV_per_Å": 0.03, "triplet_above_the_closed_shell_at_this_structure_and_k_point_eV": 2.92, "nearest_and_most_shifted_atoms": {"columns": "atom, x, y and z (Å from the defect's middle), Bader charge (e), and initial-state shift (eV; C 1s, Ga 2p, O 1s and Ti 2p) from its own site in the perfect crystal, or for one of the defect's own atoms from its reference", "rows": ["C1 -1.003 0.001 0.191 -0.74 -6.99", "Ti2 1.003 -0.001 -0.191 +2.20 -1.09", "O3 -1.379 0.002 1.704 -1.16 +2.54", "O4 1.248 1.507 -1.318 -1.26 +0.80", "O5 1.249 -1.508 -1.319 -1.26 +0.80", "Ga6 -1.921 1.507 -0.672 +1.72 +0.14", "Ga7 -1.918 -1.506 -0.677 +1.71 +0.15", "O8 2.868 -0.004 0.554 -1.29 +0.39", "O9 0.871 -1.557 1.275 -1.30 +0.35", "O10 0.868 1.553 1.280 -1.30 +0.36", "Ga11 -0.493 -1.564 2.520 +1.90 +0.81", "O12 -3.366 -1.555 0.552 -1.30 +0.14", "O13 -3.367 1.558 0.557 -1.30 +0.14", "Ga14 -0.496 1.572 2.525 +1.90 +0.82", "Ga15 -3.566 0.001 1.879 +1.98 +0.55", "Ga16 0.951 -3.093 -0.125 +2.00 +0.39", "O17 -0.134 -1.482 4.295 -1.29 +0.48", "O18 -0.130 1.497 4.303 -1.29 +0.48"]}, "references": {"C_i(+4)": "One C lies between the sites, with 3 O at 1.29 to 1.30 Å. Of the host's other atoms, these have drawn apart: Ga–O from 1.94 to 2.81 Å and Ga–O from 1.94 to 2.80 Å.", "Ti_Ga(+1)": "One Ti lies on a 6-fold site of Ga, with 6 O at 1.88 to 2.10 Å. The site of Ga that holds Ti is of kind 2 of 2, which has 6 O at 1.94 to 2.08 Å in the perfect crystal."}, "primitive_cell_Å": ["0.0000 3.0398 0.0000", "-1.3888 0.0000 5.6410", "6.1283 -1.5199 0.0022"], "supercell_matrix": [[-2, -2, -1], [-4, 1, 0], [1, -1, -2]], "nearest_image_Å": 12.6}, "run_times": ["r²SCAN relaxation in VASP, with core levels and a triplet's single point, 3 runs (170 to 171 atoms): 1,975 to 2,735 s each on 16 vCPUs (AMD EPYC, Intel Xeon).", "r²SCAN relaxation of the perfect cell in VASP, with core levels (170 atoms): 1,010 s on 16 vCPUs (AMD EPYC).", "r²SCAN single point in VASP, and its Bader charges in critic2, 4 runs (170 to 171 atoms): 526 to 809 s each on 16 vCPUs (AMD EPYC, Intel Xeon).", "r²SCAN single points without a core hole and with each, in VASP, from a semilocal warm-up, 4 runs (170 to 171 atoms): 1,488 to 2,211 s each on 16 vCPUs (AMD EPYC, Intel Xeon).", "HSE06 single point without a core hole, in VASP, from a semilocal warm-up, 4 runs (170 to 171 atoms): 1,818 to 3,929 s each on 16 vCPUs (AMD EPYC, Intel Xeon).", "HSE06 single point with a core hole, in VASP, from a semilocal warm-up, 6 runs (170 to 171 atoms): 2,647 to 4,410 s each on 16 vCPUs (AMD EPYC, Intel Xeon).", "PBEsol single points without a core hole and with each, in VASP, from a semilocal warm-up, 4 runs (170 to 171 atoms): 742 to 1,353 s each on 16 vCPUs (AMD EPYC, Intel Xeon).", "PBEsol single point without a core hole, in VASP, from a semilocal warm-up (170 atoms): 371 s on 16 vCPUs (AMD EPYC).", "HSE06 single point in VASP, with no result as it passed its time limit: 25,204 s on 16 vCPUs (AMD EPYC)."]}